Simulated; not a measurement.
{"formula": "Tl2CdGeTe4", "space_group": "I-42m", "property": "infrared spectrum", "method": {"name": "r²SCAN+rVV10, from the harmonic vibrations at Γ and the Born charges, with the response to a field in r²SCAN", "program": "dft", "known_error": "In our tests of r²SCAN on 200 measured infrared and Raman lines of 41 crystals, half of the frequencies were within 1.6% and nine in ten within 7%, soft ones worst, but no intensity was compared with a measurement."}, "notes": ["By symmetry, the optical modes are 2A1 + B1, seen in Raman spectra alone; 4B2 + 6E, seen in both Raman and infrared spectra; and 2A2, seen in neither.", "Only a few kinds of bond are examined in naming a mode's motion, so it may also stretch others.", "The lines are at their harmonic, transverse frequencies. Stability away from Γ wasn't calculated. Intensities are areas, averaged over directions and for a mole of the formula as it's written. A relative one has the largest as 100, and is null where symmetry forbids the line. Brackets give the direction of the field that is absorbed. Only the main shares of the kinetic energy are given.", "The values leave out spin–orbit coupling."], "caution": "The crystal's structure or ground state is in some doubt; see the notes after the results.", "structure": {"cell": {"a": 8.443, "c": 7.102}, "sites": [["Tl", "4c", 0, 0.5, 0], ["Cd", "2a", 0, 0, 0], ["Ge", "2b", 0, 0, 0.5], ["Te", "8i", 0.174, 0.174, 0.2753]], "relaxed_in": "r²SCAN+rVV10", "starting_structure": "a measured one from the Crystallography Open Database"}, "values": {"infrared_active_lines": 10, "strongest_line_cm-1": 148, "its_intensity_km_per_mol": 326, "total_intensity_km_per_mol": 1169, "highest_polar_longitudinal_frequency_cm-1": 225, "lines": [{"frequency_cm-1": 27, "symmetry": "E (⊥ c)", "relative_intensity": 3, "raman_active": true, "kinetic_energy": "Tl 84%"}, {"frequency_cm-1": 28, "symmetry": "B2 (∥ c)", "relative_intensity": 18, "raman_active": true, "kinetic_energy": "Tl 63%, Te 27%"}, {"frequency_cm-1": 30, "symmetry": "A2", "relative_intensity": null, "raman_active": false, "kinetic_energy": "Te 52%, Tl 48%"}, {"frequency_cm-1": 40, "symmetry": "E (⊥ c)", "relative_intensity": 11, "raman_active": true, "kinetic_energy": "Tl 48%, Cd 27%, Te 25%"}, {"frequency_cm-1": 49, "symmetry": "E (⊥ c)", "relative_intensity": 30, "raman_active": true, "kinetic_energy": "Te 52%, Tl 23%"}, {"frequency_cm-1": 76, "symmetry": "A2", "relative_intensity": null, "raman_active": false, "kinetic_energy": "Tl 52%, Te 48%"}, {"frequency_cm-1": 83, "symmetry": "B1", "relative_intensity": null, "raman_active": true, "kinetic_energy": "Te 100%"}, {"frequency_cm-1": 85, "symmetry": "E (⊥ c)", "relative_intensity": 63, "raman_active": true, "kinetic_energy": "Te 87%"}, {"frequency_cm-1": 93, "symmetry": "B2 (∥ c)", "relative_intensity": 3, "raman_active": true, "kinetic_energy": "Te 63%, Cd 26%"}, {"frequency_cm-1": 112, "symmetry": "A1", "relative_intensity": null, "raman_active": true, "kinetic_energy": "Te 100%"}, {"frequency_cm-1": 114, "symmetry": "E (⊥ c)", "relative_intensity": 30, "raman_active": true, "kinetic_energy": "Te 54%, Cd 45%"}, {"frequency_cm-1": 133, "symmetry": "A1", "relative_intensity": null, "raman_active": true, "kinetic_energy": "Te 100%"}, {"frequency_cm-1": 148, "symmetry": "B2 (∥ c)", "relative_intensity": 100, "raman_active": true, "kinetic_energy": "Cd 53%, Te 39%"}, {"frequency_cm-1": 212, "symmetry": "E (⊥ c)", "relative_intensity": 64, "raman_active": true, "kinetic_energy": "Ge 72%, Te 28%", "motion": "stretches Ge–Te"}, {"frequency_cm-1": 220, "symmetry": "B2 (∥ c)", "relative_intensity": 36, "raman_active": true, "kinetic_energy": "Ge 70%, Te 25%", "motion": "stretches Ge–Te"}]}, "ground_state": {"method": "r²SCAN+rVV10", "program": "dft", "energy_above_hull_meV_per_atom": 0, "magnetic_order": "none"}, "notes_on_the_results": {"notes": ["The Born charges, as means over directions and each element's atoms, are 2.48 for Tl, 2.40 for Cd, 2.45 for Ge and −2.45 for Te. A line's dipole needn't follow from the mean Born charges, since their principal values run from 2.05 to 3.03 for Tl, from 1.83 to 3.54 for Cd and from 2.06 to 3.22 for Ge.", "The remaining notes are on the crystal's structure and ground state.", "In r²SCAN+rVV10, a gap as narrow as this crystal's is often half the real one, or less."]}, "run_times": {"this_property": ["r²SCAN+rVV10 finite-difference Γ-point phonons with their ground state, 2 runs (8 atoms): 90 s (192 k-points) and 4.0 min (9×9×9 k-mesh) on 16 vCPUs (AMD EPYC).", "r²SCAN DFPT permittivity and Born charges with their ground state (8 atoms, 192 k-points, further k-points of its own for the field's response): 3.6 min on 4 vCPUs (Intel Xeon 6975P-C).", "Together these used 1.7 vCPU-hours."]}}